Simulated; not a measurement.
{"formula": "Rh2PdB2", "space_group": "Cc", "property": "relaxed structure and formation energy", "method": {"name": "r²SCAN", "program": "dft", "known_error": "On alloys and other crystals with few anions or none in our tests, it missed measured formation enthalpies by 0.05 eV per atom and volumes by 1.5% on average. Its competing phases and elements may have used any of our builds. Put on one zero, their energies agreed within 0.13 meV per atom in nine of ten, but about one magnetic run in fifty ended in another state."}, "notes": ["The hull is built from a list of measured and predicted phases of these elements, in the same method. Most of those were relaxed by a learned potential and then loosely by DFT, which in a few left the potential's cell as it was.", "In our tests the cohesive energies of 22 transition metals missed by 0.4 eV per atom on average, and a compound carries its elements' errors in proportion.", "The states at the Fermi level are averaged over about 0.1 eV.", "A label such as Rh1 counts that element's sites, in the structure's order.", "The formation energy is relative to fcc Rh, fcc Pd (ferromagnetic in r²SCAN, unlike the real metal; the moments lower that metal by about 10 meV per Pd atom) and α-rhombohedral B.", "Our list of phases has no other structure of this formula, so none was compared."], "values": {"formation_energy_eV_per_atom": -0.308, "energy_above_hull_meV_per_atom": 79, "cohesive_energy_eV_per_atom": 5.78, "band_gap_eV": 0.0, "states_at_fermi_level_per_eV_per_atom": 0.3, "unenhanced_sommerfeld_coefficient_mJ_per_K2_per_mol_of_atoms": 0.71, "density_g_per_cm3": 9.77, "volume_Å3_per_atom": 11.35, "magnetic_order": "none", "dimensions_of_bonding": 3, "is_polar": true, "nearest_neighbours_Å": {"B–B": 1.99, "Rh–B": 2.08, "Pd–B": 2.16}, "neighbours": {"Rh1": "4 B at 2.10 to 2.18 Å, 6 Rh (2 at 2.85, 2 at 2.88 and 2 at 3.01 Å) and 4 Pd (1 at 2.97, 2 at 2.99 and 1 at 3.02 Å)", "Rh2": "4 B at 2.08 to 2.17 Å, 4 Pd at 2.87 to 3.02 Å and 6 Rh (2 at 2.88, 2 at 2.95 and 2 at 3.01 Å)", "Pd": "4 B at 2.16 to 2.21 Å, 2 Pd at 2.84 Å and 8 Rh at 2.87 to 3.02 Å", "B1": "1 B at 1.99 Å, 4 Rh at 2.10 to 2.17 Å and 2 Pd at 2.16 and 2.17 Å", "B2": "1 B at 1.99 Å, 4 Rh at 2.08 to 2.18 Å and 2 Pd at 2.20 and 2.21 Å"}, "lowest_mixture_of_other_formulas": [{"formula": "RhPdB", "space_group": "Fdd2", "share_of_atoms": 0.6, "formation_energy_eV_per_atom": -0.354, "structure_is_by_analogy": true}, {"formula": "RhB", "space_group": "P6_3/mmc", "share_of_atoms": 0.4, "formation_energy_eV_per_atom": -0.435, "structure_is_from": "the Materials Project"}], "energy_above_that_mixture_meV_per_atom": 79}, "structure": {"cell": {"a": 9.249, "b": 5.372, "c": 5.484, "beta": 123.58}, "sites": [["Rh", "4a", 0, 0.0734, 0], ["Rh", "4a", 0.1753, 0.3996, 0.5006], ["Pd", "4a", 0.3529, 0.0702, 0.9981], ["B", "4a", 0.1008, 0.2481, 0.7823], ["B", "4a", 0.243, 0.2605, 0.2177]], "relaxed_in": "r²SCAN", "before_relaxation": {"source": "a calculated one from the Alexandria database", "space_group": "Cc", "cell": {"a": 9.282, "b": 5.39, "c": 5.54, "beta": 123.29}, "sites": [["Rh", "4a", 0, 0.0719, 0], ["Rh", "4a", 0.177, 0.3973, 0.5003], ["Pd", "4a", 0.3553, 0.0696, 0.9975], ["B", "4a", 0.1031, 0.2484, 0.7851], ["B", "4a", 0.2432, 0.2597, 0.214]]}}, "notes_on_the_results": {"notes": ["DFT reaches this structure both by itself and after a learned potential has taken the relaxation's first steps. No distortion of lower symmetry was looked for, except any that an order of spins or orbitals brings, so the crystal may be unstable against one.", "No lower state came from starting with parallel spins."]}, "run_times": {"relaxation_and_ground_state": ["The learned potential PET-MAD, first guess at the structure, which DFT may not use (10 atoms): 13 s on 4 vCPUs (AMD EPYC).", "r²SCAN single point, 3 runs (10 atoms): from 17 s (72 k-points, spin-polarised) to 32 s (300 k-points, light settings) on 4 vCPUs (Intel Xeon), summing to 73 s.", "r²SCAN single point, 3 runs (10 atoms): from 14 s (300 k-points, spin-polarised, light settings) to 24 s (9×9×9 k-mesh) on 16 vCPUs (Intel Xeon), summing to 58 s.", "r²SCAN relaxation, 3 runs (10 atoms): from 13 s (5×5×5 k-mesh, 5 steps) to 28 s (9×9×9 k-mesh, 5 steps) on 16 vCPUs (Intel Xeon), summing to 61 s.", "r²SCAN single point with band energies (10 atoms, 384 k-points, bands at 476 k-points): 42 s on 16 vCPUs (Intel Xeon).", "Together these used 49 vCPU-minutes."]}}